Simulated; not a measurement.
{"formula": "Ba4ZrRu3O12", "space_group": "R-3m", "property": "vacancy", "of": {"defect": "Ru vacancy", "charge": 0}, "method": {"name": "r²SCAN supercell, relaxed in a fixed cell", "program": "dft", "known_error": "In 25 pure metals the vacancy's energy was 0.3 eV from the measured one on average and up to 1.1 eV off, and five vacancies other than O's in compounds with a gap were 0.2 to 1.1 eV too low; no alloy or metallic compound was checked, and of magnetic compounds only two oxides, whose O vacancies were 0.3 and 0.9 eV too high."}, "notes": ["Only the neutral defect was calculated, though in a crystal with a gap a charged one may cost less.", "An element's sites are numbered in the order in which the structure lists them.", "The remaining notes are on the crystal's structure and ground state.", "r²SCAN can choose the wrong magnetic order, or give one to a crystal that really has none."], "caution": "The crystal's structure or ground state is in some doubt; see the notes after the results.", "values": {"formation_energy_with_its_atom_put_in_its_element_eV": null, "element_as": null, "change_of_net_moment_muB": null}, "structure": {"cell": {"a": 5.809, "c": 28.891}, "sites": [["Ba", "6c", 0, 0, 0.129], ["Ba", "6c", 0, 0, 0.2865], ["Zr", "3a", 0, 0, 0], ["Ru", "3b", 0, 0, 0.5], ["Ru", "6c", 0, 0, 0.4127], ["O", "18h", 0.1553, 0.8447, 0.4556], ["O", "18h", 0.1633, 0.8367, 0.6256]], "relaxed_in": "r²SCAN", "starting_structure": "a calculated one from the Materials Project"}, "ground_state": {"method": "r²SCAN", "program": "dft", "energy_above_hull_meV_per_atom": 0, "magnetic_order": "antiferromagnetic", "kind_of_order_is_decided_in_this_method": false}, "notes_on_the_results": {"notes": ["Its energy isn't settled. It changes the moments of atoms over 5.8 Å away by up to 0.6 μB, so the supercell has left the crystal's magnetic state. In a supercell of 80 atoms that repeats every 11.6 Å, the calculation gave 1.41 eV for the vacancy on Ru1, against hcp Ru (space group P6_3/mmc). The cell's net moment changed by 2.00 μB. A lone vacancy's energy in this crystal may be very different, so nothing here counts as a value. A learned potential (PET-OMat) gave DFT its first guess. Seven further starting structures for DFT, on one of the sites, had a new bond or two between the vacancy's anions, or one anion moved into the empty site. Those gave no clearly lower form.", "The remaining notes are on the crystal's structure and ground state.", "The magnetic order is undecided, since the states that were compared may fill their orbitals differently.", "Without a U, the gap in r²SCAN of a compound with moments on an open d shell can be several times too narrow.", "The ground state leaves out spin–orbit coupling, which is strong on Ru, and can change or remove the moments, and with them the order and any gap."]}, "run_times": {"this_property": ["The learned potential PET-OMat, relaxations of a supercell with a vacancy (79 atoms, 2 defect positions): 43 s on 16 vCPUs (AMD EPYC).", "r²SCAN relaxation in a fixed cell, 9 runs (2×2×2 k-mesh, spin-polarised): from 2.8 min (80 atoms, 7 steps) to 8.9 min (79 atoms, 17 steps) on 16 vCPUs (Intel Xeon), summing to 41 min.", "r²SCAN single point, 6 runs (spin-polarised): from 22 s (40 atoms, 16 k-points) to 8.4 min (79 atoms, 48 k-points) on 16 vCPUs (Intel Xeon), summing to 14 min.", "Together these used 15 vCPU-hours.", "Its runs, timed or not, include those on the perfect crystal, but not any shared ones behind its element's energy."]}}